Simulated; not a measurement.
{"material": "LaZn₅ on Ga₂AsP(001)", "family": "metallic compounds on III–V and II–VI semiconductors", "design": {"semiconductor": "Ga2AsP", "face": "(001)", "contact": "LaZn5"}, "name": "LaZn₅ on Ga₂AsP(001)", "semiconductor": "Ga2AsP", "semiconductor_face": "(001)", "contact": "LaZn5", "contact_structure": "relaxed from COD 2233312", "contact_space_group": "P6/mmm", "spin": "none, so any magnetic order is left out", "terminating_element": null, "segregated_element": null, "method": "Periodic cells of alternating semiconductor and contact, each with two interfaces and its own orientation of the contact, which takes the strain. The learned potential PET-MAD chose each cell's endings and arrangement. Our DFT code then relaxed all but the semiconductor's middle in r²SCAN (PAW, 480 eV). A barrier joins r²SCAN's Fermi level to the bulk's HSE06 band edges through the electrostatic potential in that middle, with spin–orbit coupling in the valence edge. It and the interface energy are means of the cell's two interfaces. The interface energy is against the bulk semiconductor and the strained contact, whose strain energy is the learned potential's, at the chemical potentials given, which are in the middle of any range that is left free, and against the pure element for any added atoms. That with no reservoir has each cell at the potentials that favour it least, of those that the two crystals allow with the difference between the two mixed elements held as given. A relaxation has settled once its forces are under 0.12 eV/Å and the next step promises under 0.03 eV, or once they are under 0.35 eV/Å and two steps have gained under 0.03 eV.", "check_against_measurements": {"summary": "This method failed its comparison with measurements on such contacts. Against 47 published barriers of cleanly laid contacts on III–V crystals, nearly all pure metals and two on an antimony-covered face, it was 0.30 eV off (root mean square), and 0.19 eV too low on average. The difference between two contacts on one crystal was 0.22 eV off, which is worse than the 0.17 eV of predicting none, though the difference between two semiconductors under one metal did beat that. These compounds, the ordered alloys and interface energies are unchecked. So these values are this method's, and aren't known to be a real contact's.", "properties": {}}, "notes": ["arsenic's chemical potential is against its layers as r²SCAN relaxed them, which lie much further apart than in grey arsenic", "every interface is clean and at 0 K; the search lets the outer 3 to 4 Å of each crystal mix, which for a reactive metal can take up most or all of the contact, as that may be only 11 Å thick", "the search is short and can miss the lowest arrangement, and the barriers have no image lowering or band bending", "the k-mesh is shifted to leave out the zone's centre, so states at a band's very edge aren't sampled; a negative barrier means that the Fermi level lies in the band, and its size is rough", "VASP supplied the band edges' small steps from the k-mesh to the true extrema, and the spin–orbit shift", "the two mixed elements' chemical potentials differ as the energies of formation of GaAs and GaP do, or as nearly as the contact allows", "Ga₂AsP is an ordered crystal, which stands for the alloy with equal parts"], "caution": "Some of these results are doubtful; see the notes after them.", "electron_barrier_eV": 0.68, "hole_barrier_eV": 1.13, "hse06_band_gap_eV": 1.81, "interface_energy_J_per_m2": 0.16, "interface_energy_with_no_reservoir_J_per_m2": 0.89, "values_are": "means over the cells", "cells_without_a_result": 0, "barrier_standard_error_eV": 0.07, "barrier_standard_error_is": "from the 0.14 eV by which such a contact's cells usually scatter", "chemical_potentials_against_the_elements_eV": {"Ga": -0.44, "As": -0.44, "P": -0.59, "La": -1.05, "Zn": -0.21}, "cells": [{"contact_face": "(10-10)", "contact_strains_percent": [2.5, -0.8], "area_angstrom2": 92.7, "formula": "As30Ga54La18P30Zn60", "electron_barrier_eV": 0.66, "hole_barrier_eV": 1.15, "interface_energy_J_per_m2": 0.16, "k_mesh": [6, 2, 1], "largest_force_eV_per_angstrom": 0.093, "relaxation_settled": true, "thickest_mixed_layer_angstrom": 0.0, "contact_atoms": 78, "contact_atoms_over_3.6_angstrom_from_the_semiconductors": 56, "structure_from_the_learned_potential": {"lattice_angstrom": [[3.93, 3.931, 0.0], [-11.791, 11.792, 0.0], [4.812, -4.466, 42.328]], "species": ["Zn", "Zn", "Zn", "Zn", "Zn", "Zn", "Zn", "Zn", "Zn", "Zn", "Zn", "Zn", "Zn", "Zn", "Zn", "Zn", "Zn", "Zn", "La", "La", "La", "La", "La", "P", "P", "P", "P", "P", "P", "Ga", "Ga", "Ga", "Ga", "Ga", "Ga", "As", "As", "As", "As", "As", "As", "Ga", "Ga", "Ga", "Ga", "Ga", "Ga", "P", "P", "P", "P", "P", "P", "Ga", "Ga", "Ga", "Ga", "Ga", "Ga", "As", "As", "As", "As", "As", "As", "Ga", "Ga", "Ga", "Ga", "Ga", "Ga", "P", "P", "P", "P", "P", "P", "Ga", "Ga", "Ga", "Ga", "Ga", "Ga", "As", "As", "As", "As", "As", "As", "Ga", "Ga", "Ga", "Ga", "Ga", "Ga", "P", "P", "P", "P", "P", "P", "Ga", "Ga", "Ga", "Ga", "Ga", "Ga", "As", "As", "As", "As", "As", "As", "Ga", "Ga", "Ga", "Ga", "Ga", "Ga", "P", "P", "P", "P", "P", "P", "Ga", "Ga", "Ga", "Ga", "Ga", "Ga", "As", "As", "As", "As", "As", "As", "La", "La", "La", "La", "La", "Zn", "Zn", "Zn", "Zn", "Zn", "Zn", "Zn", "Zn", "Zn", "Zn", "Zn", "Zn", "Zn", "Zn", "Zn", "Zn", "Zn", "Zn", "La", "La", "La", "La", "Zn", "Zn", "Zn", "Zn", "Zn", "Zn", "Zn", "Zn", "Zn", "Zn", "Zn", "Zn", "Zn", "Zn", "Zn", "Zn", "Zn", "Zn", "Zn", "Zn", "La", "La", "La", "La", "Zn", "Zn", "Zn", "Zn"], "cartesian_positions_angstrom": [[1.896, 3.927, -17.766], [-3.882, 9.642, -17.172], [-0.95, 6.713, -17.083], [-7.044, 12.849, -16.849], [-8.186, 8.262, -16.517], [1.63, 6.271, -16.628], [-6.417, 10.039, -16.519], [-0.436, 4.179, -16.607], [-1.395, 9.163, -16.462], [-9.669, 13.488, -16.549], [-7.636, 15.496, -16.532], [-3.401, 7.153, -16.418], [-9.28, 11.248, -15.53], [-5.828, 7.653, -15.584], [-2.785, 4.701, -15.621], [1.84, 4.024, -15.329], [-5.956, 11.744, -14.859], [-4.55, 5.767, -14.024], [-3.812, 9.574, -13.958], [-0.132, 2.072, -13.975], [-0.282, 6.179, -13.937], [-7.921, 13.79, -13.691], [-7.773, 9.656, -13.451], [-5.755, 7.656, -12.726], [1.852, 4.036, -12.773], [-2.024, 4.038, -12.736], [-9.877, 11.814, -12.738], [-5.874, 11.68, -12.498], [-1.916, 7.955, -12.5], [-0.1, 3.997, -11.25], [-0.061, 0.092, -11.231], [-3.872, 4.026, -11.174], [-3.868, 7.758, -11.165], [-3.807, 11.617, -11.126], [-7.958, 11.794, -11.136], [0.016, 5.932, -9.78], [-7.862, 9.77, -9.783], [-0.021, 2.023, -9.787], [-7.9, 13.807, -9.798], [-3.931, 9.721, -9.691], [-3.893, 5.889, -9.668], [1.954, 5.892, -8.312], [-5.917, 13.752, -8.332], [1.936, 1.976, -8.314], [-1.912, 5.899, -8.279], [-5.91, 9.836, -8.284], [-5.88, 5.879, -8.264], [-5.908, 11.804, -6.978], [-9.827, 11.788, -6.995], [-1.956, 7.853, -6.943], [-5.905, 7.864, -6.964], [1.968, 3.928, -6.974], [-1.957, 3.921, -6.966], [-7.861, 7.862, -5.61], [-7.861, 11.792, -5.61], [-3.93, 3.931, -5.61], [-3.93, 7.862, -5.61], [0.0, 0.0, -5.61], [0.0, 3.931, -5.61], [-7.861, 9.827, -4.171], [-7.861, 13.758, -4.171], [-3.93, 5.896, -4.171], [-3.93, 9.827, -4.171], [0.0, 1.965, -4.171], [0.0, 5.896, -4.171], [-5.896, 13.758, -2.731], [-9.826, 13.758, -2.731], [-1.965, 9.827, -2.731], [-5.896, 9.827, -2.731], [1.965, 5.896, -2.731], [-1.965, 5.896, -2.731], [-5.896, 11.792, -1.39], [-9.826, 11.792, -1.39], [-1.965, 7.862, -1.39], [-5.896, 7.862, -1.39], [1.965, 3.931, -1.39], [-1.965, 3.931, -1.39], [-7.861, 7.862, -0.048], [-7.861, 11.792, -0.048], [-3.93, 3.931, -0.048], [-3.93, 7.862, -0.048], [0.0, 0.0, -0.048], [0.0, 3.931, -0.048], [-7.861, 9.827, 1.39], [-7.861, 13.758, 1.39], [-3.93, 5.896, 1.39], [-3.93, 9.827, 1.39], [0.0, 1.965, 1.39], [0.0, 5.896, 1.39], [-5.896, 13.758, 2.83], [-9.826, 13.758, 2.83], [-1.965, 9.827, 2.83], [-5.896, 9.827, 2.83], [1.965, 5.896, 2.83], [-1.965, 5.896, 2.83], [-5.896, 11.792, 4.172], [-9.826, 11.792, 4.172], [-1.965, 7.862, 4.172], [-5.896, 7.862, 4.172], [1.965, 3.931, 4.172], [-1.965, 3.931, 4.172], [-7.861, 7.862, 5.513], [-7.861, 11.792, 5.513], [-3.93, 3.931, 5.513], [-3.93, 7.862, 5.513], [0.0, 0.0, 5.513], [0.0, 3.931, 5.513], [-7.843, 9.816, 6.956], [-7.862, 13.764, 6.96], [-3.948, 5.9, 6.964], [-3.934, 9.819, 6.97], [-0.003, 1.972, 6.962], [0.005, 5.894, 6.965], [-5.879, 13.749, 8.359], [-1.975, 5.916, 8.367], [1.961, 1.989, 8.382], [-1.959, 1.978, 8.398], [-5.893, 9.778, 8.407], [-1.979, 9.829, 8.41], [-9.758, 11.799, 9.692], [-5.909, 11.773, 9.702], [-2.012, 3.962, 9.728], [-1.962, 7.856, 9.748], [1.98, 3.948, 9.77], [-5.918, 7.827, 9.816], [-11.68, 11.768, 11.009], [-0.064, 4.021, 11.022], [-7.807, 11.798, 11.078], [-3.893, 7.836, 11.103], [-4.04, 11.713, 11.096], [-0.02, 7.874, 11.111], [0.041, 2.0, 12.494], [-8.026, 9.845, 12.568], [-4.011, 9.768, 12.647], [-7.741, 13.724, 12.657], [-0.049, 5.956, 12.701], [-3.899, 5.869, 12.749], [2.034, 3.956, 13.456], [-6.056, 7.871, 13.702], [-1.994, 7.904, 14.086], [-1.856, 3.86, 14.082], [-9.804, 11.96, 14.059], [-5.923, 12.66, 14.277], [-7.227, 10.476, 14.837], [-4.032, 6.019, 15.483], [-4.756, 10.634, 15.44], [-7.981, 14.264, 15.765], [0.6, 5.362, 15.886], [-0.721, 0.975, 16.425], [1.282, 2.891, 16.487], [-4.293, 8.409, 16.587], [-9.397, 9.757, 16.571], [-6.389, 6.404, 16.608], [-1.74, 5.88, 16.742], [-3.763, 3.805, 16.753], [-7.468, 11.927, 16.752], [-6.874, 9.048, 16.914], [-1.18, 3.379, 17.279], [-10.019, 12.242, 17.289], [-4.066, 6.177, 17.9], [-7.997, 14.185, 18.838], [0.827, 5.307, 18.985], [-2.1, 8.163, 19.056], [-4.956, 11.131, 18.742], [-8.437, 10.653, 18.775], [0.31, 1.896, 18.824], [-2.528, 4.693, 19.063], [-5.614, 7.786, 18.859], [-9.955, 12.195, 20.342], [-1.087, 3.287, 20.541], [-4.074, 6.224, 20.603], [-7.0, 9.227, 20.345], [-9.475, 9.715, 21.066], [-0.605, 0.85, 21.216], [-3.554, 3.774, 21.387], [-6.523, 6.753, 21.216], [-7.487, 11.696, 21.069], [1.355, 2.82, 21.22], [-1.597, 5.75, 21.39], [-4.544, 8.712, 21.225], [-8.003, 14.136, 21.911], [0.878, 5.243, 22.131], [-2.071, 8.223, 22.118], [-5.052, 11.199, 21.86], [-9.913, 12.111, 23.528], [-1.055, 3.245, 23.636], [-4.098, 6.313, 23.722], [-7.032, 9.265, 23.382], [-6.601, 12.747, 23.418], [2.401, 3.715, 23.589], [-0.649, 6.771, 23.732], [-3.516, 9.67, 23.554]]}, "structure_relaxed_in_r2scan": {"lattice_angstrom": [[3.93, 3.931, 0.0], [-11.791, 11.792, 0.0], [4.82, -4.457, 42.459]], "species": ["Zn", "Zn", "Zn", "Zn", "Zn", "Zn", "Zn", "Zn", "Zn", "Zn", "Zn", "Zn", "Zn", "Zn", "Zn", "Zn", "Zn", "Zn", "La", "La", "La", "La", "La", "P", "P", "P", "P", "P", "P", "Ga", "Ga", "Ga", "Ga", "Ga", "Ga", "As", "As", "As", "As", "As", "As", "Ga", "Ga", "Ga", "Ga", "Ga", "Ga", "P", "P", "P", "P", "P", "P", "Ga", "Ga", "Ga", "Ga", "Ga", "Ga", "As", "As", "As", "As", "As", "As", "Ga", "Ga", "Ga", "Ga", "Ga", "Ga", "P", "P", "P", "P", "P", "P", "Ga", "Ga", "Ga", "Ga", "Ga", "Ga", "As", "As", "As", "As", "As", "As", "Ga", "Ga", "Ga", "Ga", "Ga", "Ga", "P", "P", "P", "P", "P", "P", "Ga", "Ga", "Ga", "Ga", "Ga", "Ga", "As", "As", "As", "As", "As", "As", "Ga", "Ga", "Ga", "Ga", "Ga", "Ga", "P", "P", "P", "P", "P", "P", "Ga", "Ga", "Ga", "Ga", "Ga", "Ga", "As", "As", "As", "As", "As", "As", "La", "La", "La", "La", "La", "Zn", "Zn", "Zn", "Zn", "Zn", "Zn", "Zn", "Zn", "Zn", "Zn", "Zn", "Zn", "Zn", "Zn", "Zn", "Zn", "Zn", "Zn", "La", "La", "La", "La", "Zn", "Zn", "Zn", "Zn", "Zn", "Zn", "Zn", "Zn", "Zn", "Zn", "Zn", "Zn", "Zn", "Zn", "Zn", "Zn", "Zn", "Zn", "Zn", "Zn", "La", "La", "La", "La", "Zn", "Zn", "Zn", "Zn"], "cartesian_positions_angstrom": [[1.893, 3.908, -17.851], [-3.924, 9.674, -17.297], [-0.974, 6.709, -17.312], [-6.995, 12.791, -16.885], [-8.243, 8.251, -16.532], [1.601, 6.283, -16.72], [-6.446, 10.005, -16.565], [-0.45, 4.185, -16.695], [-1.459, 9.114, -16.522], [-9.683, 13.516, -16.594], [-7.622, 15.499, -16.564], [-3.396, 7.18, -16.464], [-9.22, 11.336, -15.522], [-5.9, 7.662, -15.646], [-2.806, 4.705, -15.756], [1.834, 4.054, -15.392], [-5.958, 11.623, -14.843], [-4.471, 5.854, -14.156], [-3.78, 9.483, -14.107], [-0.181, 2.144, -14.039], [-0.536, 6.344, -14.168], [-7.931, 13.812, -13.753], [-7.78, 9.602, -13.504], [-5.81, 7.656, -12.673], [1.924, 4.031, -12.707], [-1.966, 4.053, -12.663], [-9.854, 11.819, -12.652], [-5.926, 11.696, -12.496], [-1.926, 8.016, -12.429], [-0.038, 3.989, -11.236], [-0.054, 0.079, -11.175], [-3.841, 4.008, -11.174], [-3.906, 7.77, -11.158], [-3.867, 11.625, -11.102], [-7.953, 11.79, -11.097], [0.034, 5.928, -9.762], [-7.865, 9.769, -9.739], [0.01, 2.025, -9.743], [-7.882, 13.797, -9.744], [-3.947, 9.725, -9.67], [-3.896, 5.885, -9.663], [1.97, 5.897, -8.304], [-5.908, 13.749, -8.301], [1.953, 1.969, -8.285], [-1.908, 5.904, -8.286], [-5.915, 9.832, -8.266], [-5.885, 5.876, -8.269], [-5.904, 11.798, -6.945], [-9.824, 11.786, -6.957], [-1.955, 7.854, -6.933], [-5.903, 7.855, -6.947], [1.968, 3.936, -6.951], [-1.956, 3.93, -6.953], [-7.861, 7.862, -5.61], [-7.861, 11.792, -5.61], [-3.93, 3.931, -5.61], [-3.93, 7.862, -5.61], [0.0, 0.0, -5.61], [0.0, 3.931, -5.61], [-7.861, 9.827, -4.171], [-7.861, 13.758, -4.171], [-3.93, 5.896, -4.171], [-3.93, 9.827, -4.171], [0.0, 1.965, -4.171], [0.0, 5.896, -4.171], [-5.896, 13.758, -2.731], [-9.826, 13.758, -2.731], [-1.965, 9.827, -2.731], [-5.896, 9.827, -2.731], [1.965, 5.896, -2.731], [-1.965, 5.896, -2.731], [-5.896, 11.792, -1.39], [-9.826, 11.792, -1.39], [-1.965, 7.862, -1.39], [-5.896, 7.862, -1.39], [1.965, 3.931, -1.39], [-1.965, 3.931, -1.39], [-7.861, 7.862, -0.048], [-7.861, 11.792, -0.048], [-3.93, 3.931, -0.048], [-3.93, 7.862, -0.048], [0.0, 0.0, -0.048], [0.0, 3.931, -0.048], [-7.861, 9.827, 1.39], [-7.861, 13.758, 1.39], [-3.93, 5.896, 1.39], [-3.93, 9.827, 1.39], [0.0, 1.965, 1.39], [0.0, 5.896, 1.39], [-5.896, 13.758, 2.83], [-9.826, 13.758, 2.83], [-1.965, 9.827, 2.83], [-5.896, 9.827, 2.83], [1.965, 5.896, 2.83], [-1.965, 5.896, 2.83], [-5.896, 11.792, 4.172], [-9.826, 11.792, 4.172], [-1.965, 7.862, 4.172], [-5.896, 7.862, 4.172], [1.965, 3.931, 4.172], [-1.965, 3.931, 4.172], [-7.861, 7.862, 5.513], [-7.861, 11.792, 5.513], [-3.93, 3.931, 5.513], [-3.93, 7.862, 5.513], [0.0, 0.0, 5.513], [0.0, 3.931, 5.513], [-7.842, 9.814, 6.94], [-7.854, 13.759, 6.938], [-3.95, 5.9, 6.944], [-3.933, 9.817, 6.947], [0.007, 1.968, 6.94], [0.01, 5.891, 6.934], [-5.879, 13.726, 8.355], [-1.967, 5.901, 8.34], [1.973, 1.977, 8.367], [-1.956, 1.964, 8.372], [-5.888, 9.761, 8.397], [-1.982, 9.826, 8.4], [-9.759, 11.779, 9.65], [-5.907, 11.748, 9.683], [-2.001, 3.948, 9.678], [-1.944, 7.835, 9.691], [1.98, 3.94, 9.721], [-5.919, 7.821, 9.79], [-11.677, 11.756, 10.959], [-0.06, 4.003, 10.98], [-7.833, 11.756, 11.056], [-3.87, 7.788, 11.045], [-4.042, 11.708, 11.094], [-0.001, 7.861, 11.068], [0.035, 1.996, 12.417], [-8.061, 9.833, 12.603], [-3.971, 9.707, 12.554], [-7.778, 13.717, 12.516], [-0.012, 5.927, 12.604], [-3.865, 5.846, 12.673], [2.07, 3.922, 13.495], [-6.067, 7.861, 13.754], [-1.949, 7.887, 14.134], [-1.78, 3.788, 14.282], [-9.824, 12.109, 14.276], [-6.031, 12.828, 14.235], [-7.126, 10.601, 14.783], [-4.031, 6.072, 15.56], [-4.79, 10.844, 15.552], [-7.939, 14.274, 15.799], [0.601, 5.374, 15.886], [-0.696, 1.006, 16.478], [1.246, 2.92, 16.562], [-4.302, 8.49, 16.635], [-9.399, 9.762, 16.585], [-6.411, 6.43, 16.675], [-1.732, 5.903, 16.842], [-3.76, 3.826, 16.821], [-7.506, 11.904, 16.819], [-6.909, 9.108, 16.947], [-1.189, 3.41, 17.395], [-10.008, 12.246, 17.391], [-4.077, 6.219, 17.976], [-8.001, 14.23, 18.896], [0.824, 5.328, 19.043], [-2.111, 8.196, 19.092], [-4.96, 11.162, 18.849], [-8.426, 10.632, 18.832], [0.317, 1.931, 18.903], [-2.552, 4.728, 19.124], [-5.633, 7.814, 18.886], [-9.935, 12.208, 20.374], [-1.1, 3.324, 20.587], [-4.084, 6.253, 20.656], [-6.973, 9.236, 20.427], [-9.473, 9.699, 21.102], [-0.605, 0.868, 21.266], [-3.568, 3.805, 21.445], [-6.512, 6.758, 21.293], [-7.468, 11.701, 21.115], [1.333, 2.829, 21.279], [-1.627, 5.774, 21.46], [-4.543, 8.717, 21.292], [-8.013, 14.12, 21.954], [0.848, 5.271, 22.158], [-2.087, 8.236, 22.149], [-5.04, 11.185, 21.921], [-9.954, 12.132, 23.523], [-1.063, 3.239, 23.68], [-4.08, 6.299, 23.76], [-7.032, 9.25, 23.452], [-6.567, 12.729, 23.446], [2.357, 3.744, 23.597], [-0.688, 6.784, 23.809], [-3.496, 9.659, 23.657]]}}, {"contact_face": "(0001)", "contact_strains_percent": [2.5, -1.4], "area_angstrom2": 77.2, "formula": "As26Ga45La13P25Zn45", "electron_barrier_eV": 0.78, "hole_barrier_eV": 1.03, "interface_energy_J_per_m2": 0.22, "rough_electron_barriers_at_the_semiconductors_upper_and_lower_faces_from_the_field_in_its_middle_eV": [0.57, 0.99], "k_mesh": [6, 2, 1], "largest_force_eV_per_angstrom": 0.066, "relaxation_settled": true, "thickest_mixed_layer_angstrom": 2.2, "contact_atoms": 58, "contact_atoms_over_3.6_angstrom_from_the_semiconductors": 40, "structure_from_the_learned_potential": {"lattice_angstrom": [[3.93, 3.931, 0.0], [-11.791, 7.861, 0.0], [6.023, -2.867, 41.549]], "species": ["Zn", "Zn", "Zn", "Zn", "Zn", "Zn", "Zn", "Zn", "Zn", "As", "Zn", "La", "Zn", "Zn", "La", "La", "P", "P", "P", "P", "P", "Ga", "Ga", "Ga", "Ga", "Ga", "As", "As", "As", "As", "As", "Ga", "Ga", "Ga", "Ga", "Ga", "P", "P", "P", "P", "P", "Ga", "Ga", "Ga", "Ga", "Ga", "As", "As", "As", "As", "As", "Ga", "Ga", "Ga", "Ga", "Ga", "P", "P", "P", "P", "P", "Ga", "Ga", "Ga", "Ga", "Ga", "As", "As", "As", "As", "As", "Ga", "Ga", "Ga", "Ga", "Ga", "P", "P", "P", "P", "P", "Ga", "Ga", "Ga", "Ga", "Ga", "As", "As", "As", "As", "As", "Ga", "Ga", "Ga", "Ga", "Ga", "P", "P", "P", "P", "P", "Ga", "Ga", "Ga", "Ga", "Ga", "As", "As", "As", "As", "As", "La", "La", "La", "La", "Zn", "Zn", "Zn", "Zn", "Zn", "Zn", "Zn", "Zn", "Zn", "Zn", "Zn", "Zn", "La", "La", "La", "Zn", "Zn", "Zn", "Zn", "Zn", "Zn", "Zn", "Zn", "Zn", "Zn", "Zn", "Zn", "Zn", "Zn", "Zn", "La", "La", "La", "Zn", "Zn", "Zn", "Zn", "Zn", "Zn"], "cartesian_positions_angstrom": [[-8.547, 9.367, -16.87], [0.618, 2.356, -16.705], [-3.36, 8.289, -16.645], [-10.438, 7.564, -16.612], [-5.338, 6.3, -16.548], [-0.186, 5.015, -16.514], [-2.065, 3.219, -16.478], [-4.7, 3.659, -16.478], [-5.97, 8.944, -16.492], [2.726, 3.879, -15.927], [-7.847, 6.891, -15.847], [-3.018, 5.778, -14.322], [-6.32, 5.945, -14.045], [-8.927, 5.959, -13.847], [-0.317, 2.002, -13.682], [-8.096, 9.679, -13.747], [-5.806, 3.999, -12.734], [-5.792, 7.885, -12.705], [-9.991, 7.798, -12.597], [-1.929, 3.964, -12.477], [1.917, 3.862, -12.503], [-3.828, 7.882, -11.295], [-3.939, 3.946, -11.232], [-7.846, 7.757, -11.211], [0.005, 4.046, -11.098], [3.827, 3.873, -11.055], [-3.917, 5.927, -9.796], [-7.836, 5.846, -9.762], [-7.866, 9.73, -9.73], [-0.012, 1.987, -9.727], [-0.009, 5.977, -9.695], [-5.854, 5.907, -8.329], [-1.994, 5.913, -8.307], [-5.879, 9.8, -8.312], [-9.842, 9.799, -8.294], [-1.967, 1.982, -8.283], [-9.828, 7.836, -6.96], [-5.898, 3.946, -6.963], [-5.893, 7.851, -6.958], [1.964, 3.923, -6.963], [-1.965, 3.948, -6.95], [-7.861, 7.862, -5.61], [-3.93, 3.931, -5.61], [-3.93, 7.862, -5.61], [0.0, 0.0, -5.61], [0.0, 3.931, -5.61], [-7.861, 9.827, -4.171], [-3.93, 5.896, -4.171], [-7.861, 5.896, -4.171], [0.0, 1.965, -4.171], [0.0, 5.896, -4.171], [-9.826, 9.827, -2.731], [-5.896, 5.896, -2.731], [-5.896, 9.827, -2.731], [-1.965, 1.965, -2.731], [-1.965, 5.896, -2.731], [-9.826, 7.862, -1.39], [-5.896, 3.931, -1.39], [-5.896, 7.862, -1.39], [1.965, 3.931, -1.39], [-1.965, 3.931, -1.39], [-7.861, 7.862, -0.048], [-3.93, 3.931, -0.048], [-3.93, 7.862, -0.048], [0.0, 0.0, -0.048], [0.0, 3.931, -0.048], [-7.861, 9.827, 1.39], [-3.93, 5.896, 1.39], [-7.861, 5.896, 1.39], [0.0, 1.965, 1.39], [0.0, 5.896, 1.39], [-9.826, 9.827, 2.83], [-5.896, 5.896, 2.83], [-5.896, 9.827, 2.83], [-1.965, 1.965, 2.83], [-1.965, 5.896, 2.83], [-9.826, 7.862, 4.172], [-5.896, 3.931, 4.172], [-5.896, 7.862, 4.172], [1.965, 3.931, 4.172], [-1.965, 3.931, 4.172], [-7.861, 7.862, 5.513], [-3.93, 3.931, 5.513], [-3.93, 7.862, 5.513], [0.0, 0.0, 5.513], [0.0, 3.931, 5.513], [-7.853, 9.829, 6.971], [-3.948, 5.896, 6.96], [-7.86, 5.895, 6.964], [0.018, 1.959, 6.96], [-0.01, 5.896, 6.96], [-1.959, 1.961, 8.36], [-1.983, 5.925, 8.381], [-5.905, 5.869, 8.404], [-5.886, 9.831, 8.399], [-9.814, 9.825, 8.4], [-1.981, 3.933, 9.678], [-5.892, 7.852, 9.736], [1.957, 3.938, 9.744], [-2.001, 7.855, 9.788], [-9.766, 7.866, 9.775], [-0.066, 3.986, 11.022], [0.027, 0.038, 11.022], [-3.898, 3.963, 11.044], [-4.016, 7.79, 11.136], [-7.762, 7.838, 11.133], [-0.038, 5.943, 12.614], [-0.028, 2.029, 12.581], [-3.974, 5.817, 12.645], [-7.785, 9.862, 12.658], [-7.917, 5.873, 12.711], [1.915, 4.023, 13.614], [-2.063, 7.841, 13.718], [-9.719, 7.918, 13.763], [-1.968, 3.977, 14.196], [-6.19, 8.672, 14.415], [-7.234, 6.22, 15.357], [-8.181, 10.708, 15.839], [0.083, 5.988, 16.262], [-4.96, 7.307, 16.221], [-4.433, 4.652, 16.443], [-1.272, 1.479, 16.49], [0.631, 3.442, 16.502], [-10.454, 8.815, 16.617], [-2.468, 6.473, 16.506], [-7.882, 8.265, 16.602], [-5.74, 10.106, 16.546], [-8.443, 10.65, 18.815], [-7.087, 5.402, 18.46], [-1.891, 4.029, 18.606], [0.304, 1.888, 18.705], [-6.154, 8.441, 18.508], [-0.973, 7.05, 18.565], [-9.349, 7.618, 18.709], [-4.084, 6.29, 18.526], [1.117, 4.959, 18.629], [-5.814, 9.977, 20.728], [-4.53, 4.73, 20.608], [0.74, 3.425, 20.749], [-10.382, 8.671, 20.815], [-5.158, 7.373, 20.61], [0.068, 6.028, 20.673], [-1.237, 1.447, 20.781], [-7.744, 8.026, 20.693], [-2.555, 6.709, 20.619], [-8.421, 10.677, 22.916], [-7.115, 5.363, 22.67], [-1.93, 4.101, 22.636], [0.347, 1.925, 22.856], [-6.242, 8.413, 22.784], [-0.948, 7.099, 22.723], [-9.255, 7.597, 22.876], [-4.149, 6.269, 22.691], [1.07, 4.98, 22.834]]}, "structure_relaxed_in_r2scan": {"lattice_angstrom": [[3.93, 3.931, 0.0], [-11.791, 7.861, 0.0], [5.99, -2.853, 41.674]], "species": ["Zn", "Zn", "Zn", "Zn", "Zn", "Zn", "Zn", "Zn", "Zn", "As", "Zn", "La", "Zn", "Zn", "La", "La", "P", "P", "P", "P", "P", "Ga", "Ga", "Ga", "Ga", "Ga", "As", "As", "As", "As", "As", "Ga", "Ga", "Ga", "Ga", "Ga", "P", "P", "P", "P", "P", "Ga", "Ga", "Ga", "Ga", "Ga", "As", "As", "As", "As", "As", "Ga", "Ga", "Ga", "Ga", "Ga", "P", "P", "P", "P", "P", "Ga", "Ga", "Ga", "Ga", "Ga", "As", "As", "As", "As", "As", "Ga", "Ga", "Ga", "Ga", "Ga", "P", "P", "P", "P", "P", "Ga", "Ga", "Ga", "Ga", "Ga", "As", "As", "As", "As", "As", "Ga", "Ga", "Ga", "Ga", "Ga", "P", "P", "P", "P", "P", "Ga", "Ga", "Ga", "Ga", "Ga", "As", "As", "As", "As", "As", "La", "La", "La", "La", "Zn", "Zn", "Zn", "Zn", "Zn", "Zn", "Zn", "Zn", "Zn", "Zn", "Zn", "Zn", "La", "La", "La", "Zn", "Zn", "Zn", "Zn", "Zn", "Zn", "Zn", "Zn", "Zn", "Zn", "Zn", "Zn", "Zn", "Zn", "Zn", "La", "La", "La", "Zn", "Zn", "Zn", "Zn", "Zn", "Zn"], "cartesian_positions_angstrom": [[-8.487, 9.306, -16.869], [0.663, 2.38, -16.779], [-3.334, 8.262, -16.744], [-10.416, 7.505, -16.743], [-5.332, 6.275, -16.54], [-0.217, 5.052, -16.56], [-2.025, 3.217, -16.569], [-4.653, 3.692, -16.558], [-5.91, 8.904, -16.554], [2.763, 3.842, -15.944], [-7.885, 6.836, -15.843], [-2.905, 5.784, -14.388], [-6.334, 5.984, -14.014], [-8.917, 5.958, -13.776], [-0.359, 2.006, -13.743], [-8.114, 9.688, -13.738], [-5.857, 4.023, -12.688], [-5.831, 7.906, -12.642], [-9.985, 7.804, -12.535], [-1.928, 3.952, -12.467], [1.921, 3.85, -12.481], [-3.853, 7.874, -11.265], [-3.949, 3.953, -11.249], [-7.846, 7.781, -11.161], [0.001, 4.038, -11.098], [3.82, 3.894, -11.024], [-3.927, 5.915, -9.775], [-7.844, 5.848, -9.734], [-7.875, 9.754, -9.687], [-0.019, 2.001, -9.695], [-0.013, 5.981, -9.7], [-5.864, 5.907, -8.314], [-1.993, 5.912, -8.303], [-5.881, 9.805, -8.294], [-9.85, 9.804, -8.27], [-1.979, 1.988, -8.272], [-9.83, 7.839, -6.942], [-5.897, 3.944, -6.952], [-5.892, 7.853, -6.944], [1.962, 3.93, -6.948], [-1.967, 3.952, -6.938], [-7.861, 7.862, -5.61], [-3.93, 3.931, -5.61], [-3.93, 7.862, -5.61], [0.0, 0.0, -5.61], [0.0, 3.931, -5.61], [-7.861, 9.827, -4.171], [-3.93, 5.896, -4.171], [-7.861, 5.896, -4.171], [0.0, 1.965, -4.171], [0.0, 5.896, -4.171], [-9.826, 9.827, -2.731], [-5.896, 5.896, -2.731], [-5.896, 9.827, -2.731], [-1.965, 1.965, -2.731], [-1.965, 5.896, -2.731], [-9.826, 7.862, -1.39], [-5.896, 3.931, -1.39], [-5.896, 7.862, -1.39], [1.965, 3.931, -1.39], [-1.965, 3.931, -1.39], [-7.861, 7.862, -0.048], [-3.93, 3.931, -0.048], [-3.93, 7.862, -0.048], [0.0, 0.0, -0.048], [0.0, 3.931, -0.048], [-7.861, 9.827, 1.39], [-3.93, 5.896, 1.39], [-7.861, 5.896, 1.39], [0.0, 1.965, 1.39], [0.0, 5.896, 1.39], [-9.826, 9.827, 2.83], [-5.896, 5.896, 2.83], [-5.896, 9.827, 2.83], [-1.965, 1.965, 2.83], [-1.965, 5.896, 2.83], [-9.826, 7.862, 4.172], [-5.896, 3.931, 4.172], [-5.896, 7.862, 4.172], [1.965, 3.931, 4.172], [-1.965, 3.931, 4.172], [-7.861, 7.862, 5.513], [-3.93, 3.931, 5.513], [-3.93, 7.862, 5.513], [0.0, 0.0, 5.513], [0.0, 3.931, 5.513], [-7.85, 9.829, 6.956], [-3.949, 5.897, 6.946], [-7.864, 5.898, 6.95], [0.021, 1.959, 6.945], [-0.012, 5.898, 6.943], [-1.958, 1.955, 8.345], [-1.986, 5.931, 8.374], [-5.91, 5.871, 8.397], [-5.886, 9.84, 8.399], [-9.809, 9.813, 8.395], [-1.981, 3.929, 9.644], [-5.888, 7.857, 9.716], [1.956, 3.935, 9.708], [-2.008, 7.86, 9.758], [-9.767, 7.864, 9.762], [-0.065, 3.972, 10.985], [0.012, 0.039, 11.003], [-3.904, 3.972, 11.005], [-4.016, 7.804, 11.129], [-7.756, 7.831, 11.129], [-0.051, 5.936, 12.526], [-0.051, 2.023, 12.525], [-3.981, 5.813, 12.587], [-7.796, 9.865, 12.615], [-7.914, 5.875, 12.674], [1.864, 4.028, 13.658], [-2.044, 7.82, 13.747], [-9.767, 7.928, 13.747], [-1.975, 3.97, 14.195], [-6.181, 8.691, 14.435], [-7.182, 6.293, 15.326], [-8.145, 10.728, 15.79], [0.07, 5.963, 16.252], [-4.909, 7.308, 16.236], [-4.407, 4.63, 16.445], [-1.271, 1.463, 16.486], [0.625, 3.426, 16.496], [-10.434, 8.818, 16.643], [-2.474, 6.438, 16.499], [-7.887, 8.285, 16.606], [-5.69, 10.127, 16.534], [-8.461, 10.668, 18.845], [-7.058, 5.38, 18.489], [-1.904, 4.011, 18.61], [0.302, 1.889, 18.719], [-6.153, 8.457, 18.528], [-0.984, 7.032, 18.552], [-9.335, 7.606, 18.733], [-4.057, 6.279, 18.55], [1.091, 4.955, 18.611], [-5.793, 9.989, 20.772], [-4.529, 4.711, 20.647], [0.735, 3.417, 20.768], [-10.392, 8.669, 20.834], [-5.15, 7.372, 20.637], [0.062, 6.026, 20.691], [-1.243, 1.431, 20.797], [-7.74, 8.016, 20.743], [-2.552, 6.72, 20.648], [-8.445, 10.702, 22.912], [-7.068, 5.361, 22.761], [-1.942, 4.047, 22.7], [0.344, 1.943, 22.906], [-6.234, 8.451, 22.835], [-0.97, 7.038, 22.771], [-9.251, 7.595, 22.933], [-4.097, 6.284, 22.729], [1.029, 4.967, 22.876]]}}, {"contact_face": "(10-10)", "contact_strains_percent": [6.4, -4.5], "area_angstrom2": 92.7, "formula": "As30Ga54La18P30Zn62", "electron_barrier_eV": 0.67, "hole_barrier_eV": 1.14, "interface_energy_J_per_m2": 0.08, "rough_electron_barriers_at_the_semiconductors_upper_and_lower_faces_from_the_field_in_its_middle_eV": [0.56, 0.77], "k_mesh": [4, 4, 1], "largest_force_eV_per_angstrom": 0.034, "relaxation_settled": true, "thickest_mixed_layer_angstrom": 2.4, "contact_atoms": 80, "contact_atoms_over_3.6_angstrom_from_the_semiconductors": 56, "structure_from_the_learned_potential": {"lattice_angstrom": [[3.93, 7.861, 0.0], [-7.861, 7.861, 0.0], [0.401, -1.405, 42.885]], "species": ["Zn", "Zn", "Zn", "Zn", "Zn", "Zn", "Zn", "Zn", "Zn", "Zn", "Zn", "Zn", "Zn", "Zn", "Zn", "Zn", "Zn", "Zn", "Zn", "La", "La", "La", "La", "La", "Zn", "P", "P", "P", "P", "P", "Ga", "Ga", "Ga", "Ga", "Ga", "Ga", "As", "As", "As", "As", "As", "As", "Ga", "Ga", "Ga", "Ga", "Ga", "Ga", "P", "P", "P", "P", "P", "P", "Ga", "Ga", "Ga", "Ga", "Ga", "Ga", "As", "As", "As", "As", "As", "As", "Ga", "Ga", "Ga", "Ga", "Ga", "Ga", "P", "P", "P", "P", "P", "P", "Ga", "Ga", "Ga", "Ga", "Ga", "Ga", "As", "As", "As", "As", "As", "As", "Ga", "Ga", "Ga", "Ga", "Ga", "Ga", "P", "P", "P", "P", "P", "P", "Ga", "Ga", "Ga", "Ga", "Ga", "Ga", "As", "As", "As", "As", "As", "As", "Ga", "Ga", "Ga", "Ga", "Ga", "Ga", "P", "P", "P", "P", "P", "P", "Ga", "Ga", "Ga", "Ga", "Ga", "Ga", "As", "As", "As", "As", "As", "As", "La", "La", "La", "La", "La", "Zn", "Zn", "Zn", "Zn", "Zn", "P", "Zn", "Zn", "Zn", "Zn", "Zn", "Zn", "Zn", "Zn", "Zn", "Zn", "Zn", "Zn", "Zn", "La", "La", "La", "La", "Zn", "Zn", "Zn", "Zn", "Zn", "Zn", "Zn", "Zn", "Zn", "Zn", "Zn", "Zn", "Zn", "Zn", "Zn", "Zn", "Zn", "Zn", "Zn", "Zn", "La", "La", "La", "La", "Zn", "Zn", "Zn", "Zn"], "cartesian_positions_angstrom": [[-0.284, 2.209, -17.521], [1.747, 6.111, -17.247], [-2.581, 5.645, -17.021], [-3.808, 15.488, -16.888], [-5.312, 6.404, -16.84], [-1.133, 9.542, -17.02], [-3.522, 10.47, -16.755], [1.354, 8.798, -16.808], [-3.125, 8.0, -16.529], [-5.966, 11.075, -16.625], [-0.571, 11.918, -16.643], [-0.242, 4.689, -16.655], [-0.603, 7.228, -16.082], [-2.172, 3.335, -16.0], [-5.526, 8.626, -15.694], [-4.865, 12.776, -15.21], [-2.435, 12.239, -15.178], [2.224, 7.339, -14.981], [-3.103, 14.571, -14.66], [-3.758, 5.931, -13.922], [-0.062, 1.939, -14.011], [-0.069, 9.79, -13.895], [-3.817, 9.945, -13.541], [0.093, 5.736, -13.47], [-5.91, 7.81, -12.766], [-1.878, 11.963, -12.655], [-1.881, 7.845, -12.609], [-1.98, 3.849, -12.614], [1.877, 7.918, -12.623], [-5.92, 11.628, -12.531], [3.913, 7.867, -11.356], [-3.941, 7.803, -11.258], [-3.9, 11.928, -11.167], [-3.892, 3.928, -11.147], [-0.017, 7.917, -11.114], [-0.031, 3.768, -11.055], [-3.9, 9.83, -9.835], [-3.938, 13.857, -9.767], [0.009, 5.868, -9.768], [-3.906, 5.91, -9.736], [-0.002, 9.849, -9.687], [-0.045, 1.832, -9.685], [-5.872, 9.816, -8.344], [-5.898, 5.913, -8.314], [-1.999, 9.829, -8.299], [1.976, 5.883, -8.306], [-1.952, 5.9, -8.296], [1.959, 9.82, -8.239], [-1.973, 11.801, -6.973], [-5.885, 7.869, -6.968], [1.97, 3.912, -6.981], [1.956, 7.838, -6.949], [-1.963, 3.942, -6.95], [-1.965, 7.864, -6.962], [-3.93, 3.931, -5.61], [-3.93, 7.862, -5.61], [-3.93, 11.792, -5.61], [0.0, 0.0, -5.61], [0.0, 3.931, -5.61], [0.0, 7.862, -5.61], [-3.93, 5.896, -4.171], [-3.93, 9.827, -4.171], [-3.93, 13.758, -4.171], [0.0, 1.965, -4.171], [0.0, 5.896, -4.171], [0.0, 9.827, -4.171], [-1.965, 13.758, -2.731], [-5.896, 9.827, -2.731], [1.965, 5.896, -2.731], [1.965, 9.827, -2.731], [-1.965, 5.896, -2.731], [-1.965, 9.827, -2.731], [-1.965, 11.792, -1.39], [-5.896, 7.862, -1.39], [1.965, 3.931, -1.39], [1.965, 7.862, -1.39], [-1.965, 3.931, -1.39], [-1.965, 7.862, -1.39], [-3.93, 3.931, -0.048], [-3.93, 7.862, -0.048], [-3.93, 11.792, -0.048], [0.0, 0.0, -0.048], [0.0, 3.931, -0.048], [0.0, 7.862, -0.048], [-3.93, 5.896, 1.39], [-3.93, 9.827, 1.39], [-3.93, 13.758, 1.39], [0.0, 1.965, 1.39], [0.0, 5.896, 1.39], [0.0, 9.827, 1.39], [-1.965, 13.758, 2.83], [-5.896, 9.827, 2.83], [1.965, 5.896, 2.83], [1.965, 9.827, 2.83], [-1.965, 5.896, 2.83], [-1.965, 9.827, 2.83], [-1.965, 11.792, 4.172], [-5.896, 7.862, 4.172], [1.965, 3.931, 4.172], [1.965, 7.862, 4.172], [-1.965, 3.931, 4.172], [-1.965, 7.862, 4.172], [-3.93, 3.931, 5.513], [-3.93, 7.862, 5.513], [-3.93, 11.792, 5.513], [0.0, 0.0, 5.513], [0.0, 3.931, 5.513], [0.0, 7.862, 5.513], [-3.929, 5.898, 6.976], [-3.929, 9.823, 6.958], [-3.921, 13.756, 6.97], [0.004, 1.961, 6.947], [-0.01, 5.897, 6.959], [-0.009, 9.83, 6.954], [-1.965, 2.0, 8.355], [-5.895, 9.817, 8.374], [1.957, 5.9, 8.371], [-1.962, 5.893, 8.408], [-1.97, 9.839, 8.391], [-1.959, 13.724, 8.413], [1.934, 3.921, 9.694], [1.946, 7.902, 9.697], [-1.948, 3.922, 9.747], [-5.892, 7.85, 9.749], [-1.923, 7.882, 9.758], [-1.979, 11.762, 9.785], [3.882, 7.83, 11.022], [-3.897, 7.792, 11.041], [-4.023, 11.793, 11.048], [0.026, 11.747, 11.086], [0.036, 3.949, 11.086], [0.05, 7.876, 11.107], [-4.076, 13.736, 12.531], [-3.974, 9.834, 12.573], [0.084, 5.909, 12.599], [-3.895, 5.808, 12.623], [-0.037, 1.972, 12.616], [0.068, 9.901, 12.818], [-5.954, 7.754, 13.594], [-1.939, 7.909, 13.741], [-2.178, 11.889, 13.917], [1.99, 7.713, 14.036], [-1.769, 4.001, 14.006], [1.103, 2.69, 14.799], [-4.291, 9.831, 15.106], [-4.008, 7.367, 16.035], [-0.25, 10.314, 15.759], [2.158, 4.612, 16.037], [-1.886, 6.164, 16.092], [0.267, 0.664, 16.268], [-3.506, 13.939, 16.394], [1.876, 9.52, 16.888], [-1.161, 12.972, 16.883], [-0.281, 8.047, 16.832], [-0.047, 3.154, 17.04], [-2.458, 9.339, 16.736], [-5.64, 9.947, 17.249], [-3.435, 11.57, 17.19], [2.146, 6.998, 17.184], [-2.724, 4.105, 17.086], [0.006, 5.586, 17.445], [-5.516, 7.476, 17.927], [-2.691, 6.654, 18.942], [-0.77, 10.563, 19.048], [2.14, 4.57, 19.309], [0.025, 0.715, 19.385], [-2.502, 13.368, 19.213], [-3.939, 9.602, 19.071], [-1.342, 3.632, 19.202], [0.692, 7.558, 19.21], [-5.188, 7.558, 20.721], [-3.21, 11.52, 20.924], [-0.398, 5.606, 20.707], [1.514, 9.538, 20.763], [-4.981, 5.131, 21.499], [-3.046, 9.047, 21.444], [-0.05, 3.168, 21.567], [1.862, 7.048, 21.58], [-2.539, 4.136, 21.479], [-0.597, 8.066, 21.451], [-5.474, 9.994, 21.563], [-3.499, 13.984, 21.629], [-2.808, 6.584, 22.108], [-0.901, 10.536, 22.165], [2.3, 4.579, 22.396], [0.219, 0.728, 22.453], [-0.337, 5.651, 23.746], [1.514, 9.567, 23.76], [-3.114, 11.472, 24.106], [-5.118, 7.518, 23.927], [-3.733, 4.604, 23.8], [-1.914, 8.54, 23.723], [1.298, 2.704, 23.928], [3.052, 6.596, 23.922]]}, "structure_relaxed_in_r2scan": {"lattice_angstrom": [[3.93, 7.861, 0.0], [-7.861, 7.861, 0.0], [0.408, -1.408, 43.124]], "species": ["Zn", "Zn", "Zn", "Zn", "Zn", "Zn", "Zn", "Zn", "Zn", "Zn", "Zn", "Zn", "Zn", "Zn", "Zn", "Zn", "Zn", "Zn", "Zn", "La", "La", "La", "La", "La", "Zn", "P", "P", "P", "P", "P", "Ga", "Ga", "Ga", "Ga", "Ga", "Ga", "As", "As", "As", "As", "As", "As", "Ga", "Ga", "Ga", "Ga", "Ga", "Ga", "P", "P", "P", "P", "P", "P", "Ga", "Ga", "Ga", "Ga", "Ga", "Ga", "As", "As", "As", "As", "As", "As", "Ga", "Ga", "Ga", "Ga", "Ga", "Ga", "P", "P", "P", "P", "P", "P", "Ga", "Ga", "Ga", "Ga", "Ga", "Ga", "As", "As", "As", "As", "As", "As", "Ga", "Ga", "Ga", "Ga", "Ga", "Ga", "P", "P", "P", "P", "P", "P", "Ga", "Ga", "Ga", "Ga", "Ga", "Ga", "As", "As", "As", "As", "As", "As", "Ga", "Ga", "Ga", "Ga", "Ga", "Ga", "P", "P", "P", "P", "P", "P", "Ga", "Ga", "Ga", "Ga", "Ga", "Ga", "As", "As", "As", "As", "As", "As", "La", "La", "La", "La", "La", "Zn", "Zn", "Zn", "Zn", "Zn", "P", "Zn", "Zn", "Zn", "Zn", "Zn", "Zn", "Zn", "Zn", "Zn", "Zn", "Zn", "Zn", "Zn", "La", "La", "La", "La", "Zn", "Zn", "Zn", "Zn", "Zn", "Zn", "Zn", "Zn", "Zn", "Zn", "Zn", "Zn", "Zn", "Zn", "Zn", "Zn", "Zn", "Zn", "Zn", "Zn", "La", "La", "La", "La", "Zn", "Zn", "Zn", "Zn"], "cartesian_positions_angstrom": [[-0.292, 2.24, -17.637], [1.733, 6.095, -17.264], [-2.689, 5.665, -17.146], [-3.809, 15.478, -16.98], [-5.286, 6.4, -16.89], [-1.098, 9.499, -17.166], [-3.438, 10.536, -16.795], [1.428, 8.814, -16.846], [-3.078, 8.029, -16.474], [-5.946, 11.132, -16.714], [-0.624, 11.865, -16.68], [-0.322, 4.72, -16.776], [-0.557, 7.24, -16.137], [-2.214, 3.363, -16.06], [-5.527, 8.674, -15.76], [-4.778, 12.792, -15.332], [-2.379, 12.312, -15.106], [2.28, 7.325, -14.995], [-3.049, 14.658, -14.73], [-3.64, 5.902, -13.941], [-0.097, 2.01, -14.092], [-0.073, 9.785, -13.904], [-3.828, 9.96, -13.598], [0.121, 5.699, -13.547], [-5.914, 7.802, -12.731], [-1.853, 11.982, -12.604], [-1.886, 7.844, -12.56], [-1.97, 3.844, -12.511], [1.855, 7.917, -12.631], [-5.952, 11.607, -12.47], [3.875, 7.858, -11.363], [-3.922, 7.81, -11.224], [-3.91, 11.927, -11.175], [-3.903, 3.912, -11.099], [-0.012, 7.915, -11.097], [-0.033, 3.779, -11.012], [-3.901, 9.84, -9.811], [-3.945, 13.849, -9.759], [0.004, 5.876, -9.738], [-3.913, 5.905, -9.708], [0.003, 9.835, -9.643], [-0.041, 1.823, -9.671], [-5.872, 9.812, -8.336], [-5.906, 5.914, -8.31], [-2.004, 9.83, -8.284], [1.973, 5.883, -8.299], [-1.955, 5.903, -8.282], [1.971, 9.814, -8.223], [-1.975, 11.806, -6.958], [-5.886, 7.868, -6.955], [1.967, 3.913, -6.967], [1.958, 7.835, -6.929], [-1.963, 3.94, -6.933], [-1.967, 7.866, -6.943], [-3.93, 3.931, -5.61], [-3.93, 7.862, -5.61], [-3.93, 11.792, -5.61], [0.0, 0.0, -5.61], [0.0, 3.931, -5.61], [0.0, 7.862, -5.61], [-3.93, 5.896, -4.171], [-3.93, 9.827, -4.171], [-3.93, 13.758, -4.171], [0.0, 1.965, -4.171], [0.0, 5.896, -4.171], [0.0, 9.827, -4.171], [-1.965, 13.758, -2.731], [-5.896, 9.827, -2.731], [1.965, 5.896, -2.731], [1.965, 9.827, -2.731], [-1.965, 5.896, -2.731], [-1.965, 9.827, -2.731], [-1.965, 11.792, -1.39], [-5.896, 7.862, -1.39], [1.965, 3.931, -1.39], [1.965, 7.862, -1.39], [-1.965, 3.931, -1.39], [-1.965, 7.862, -1.39], [-3.93, 3.931, -0.048], [-3.93, 7.862, -0.048], [-3.93, 11.792, -0.048], [0.0, 0.0, -0.048], [0.0, 3.931, -0.048], [0.0, 7.862, -0.048], [-3.93, 5.896, 1.39], [-3.93, 9.827, 1.39], [-3.93, 13.758, 1.39], [0.0, 1.965, 1.39], [0.0, 5.896, 1.39], [0.0, 9.827, 1.39], [-1.965, 13.758, 2.83], [-5.896, 9.827, 2.83], [1.965, 5.896, 2.83], [1.965, 9.827, 2.83], [-1.965, 5.896, 2.83], [-1.965, 9.827, 2.83], [-1.965, 11.792, 4.172], [-5.896, 7.862, 4.172], [1.965, 3.931, 4.172], [1.965, 7.862, 4.172], [-1.965, 3.931, 4.172], [-1.965, 7.862, 4.172], [-3.93, 3.931, 5.513], [-3.93, 7.862, 5.513], [-3.93, 11.792, 5.513], [0.0, 0.0, 5.513], [0.0, 3.931, 5.513], [0.0, 7.862, 5.513], [-3.927, 5.893, 6.956], [-3.924, 9.826, 6.937], [-3.918, 13.755, 6.95], [0.007, 1.962, 6.934], [0.002, 5.895, 6.94], [-0.004, 9.831, 6.942], [-1.959, 1.996, 8.351], [-5.888, 9.81, 8.358], [1.968, 5.902, 8.363], [-1.952, 5.876, 8.382], [-1.968, 9.835, 8.375], [-1.959, 13.722, 8.399], [1.949, 3.917, 9.67], [1.966, 7.897, 9.673], [-1.931, 3.92, 9.728], [-5.882, 7.85, 9.709], [-1.927, 7.863, 9.692], [-1.982, 11.76, 9.757], [3.906, 7.843, 11.0], [-3.889, 7.785, 10.995], [-4.019, 11.771, 11.038], [0.028, 11.756, 11.045], [0.062, 3.937, 11.071], [0.042, 7.879, 11.042], [-4.06, 13.738, 12.484], [-3.968, 9.776, 12.511], [0.108, 5.924, 12.528], [-3.89, 5.819, 12.572], [-0.0, 1.964, 12.598], [0.084, 9.881, 12.703], [-5.976, 7.722, 13.67], [-1.911, 7.892, 13.72], [-2.193, 11.858, 13.896], [1.983, 7.678, 14.082], [-1.751, 3.997, 13.957], [1.186, 2.738, 14.784], [-4.252, 9.762, 15.095], [-3.93, 7.269, 16.007], [-0.198, 10.3, 15.711], [2.042, 4.688, 16.133], [-1.823, 6.133, 16.066], [0.232, 0.71, 16.28], [-3.557, 13.97, 16.397], [1.893, 9.542, 16.934], [-1.243, 12.929, 16.901], [-0.33, 8.073, 16.862], [-0.03, 3.176, 17.068], [-2.466, 9.416, 16.752], [-5.609, 9.95, 17.214], [-3.516, 11.61, 17.229], [2.12, 7.029, 17.267], [-2.791, 4.144, 17.07], [-0.032, 5.611, 17.593], [-5.565, 7.481, 17.818], [-2.762, 6.671, 18.978], [-0.787, 10.57, 19.127], [2.1, 4.564, 19.396], [0.023, 0.702, 19.468], [-2.44, 13.407, 19.279], [-4.0, 9.618, 19.14], [-1.41, 3.644, 19.217], [0.702, 7.586, 19.283], [-5.183, 7.566, 20.844], [-3.216, 11.536, 20.986], [-0.458, 5.631, 20.77], [1.509, 9.569, 20.849], [-4.984, 5.138, 21.608], [-3.057, 9.058, 21.516], [-0.058, 3.172, 21.659], [1.86, 7.061, 21.692], [-2.511, 4.138, 21.562], [-0.572, 8.07, 21.556], [-5.496, 10.014, 21.66], [-3.546, 13.992, 21.693], [-2.817, 6.604, 22.182], [-0.94, 10.538, 22.243], [2.29, 4.581, 22.484], [0.22, 0.716, 22.58], [-0.344, 5.618, 23.853], [1.467, 9.566, 23.872], [-3.129, 11.486, 24.194], [-5.066, 7.53, 24.085], [-3.758, 4.605, 23.899], [-1.897, 8.549, 23.838], [1.287, 2.699, 24.065], [3.04, 6.582, 24.068]]}}, {"contact_face": "(11-20)", "contact_strains_percent": [4.5, -6.5], "area_angstrom2": 77.2, "formula": "As25Ga45La15P25Zn54", "electron_barrier_eV": 0.62, "hole_barrier_eV": 1.19, "interface_energy_J_per_m2": 0.17, "rough_electron_barriers_at_the_semiconductors_upper_and_lower_faces_from_the_field_in_its_middle_eV": [0.53, 0.71], "k_mesh": [4, 4, 1], "largest_force_eV_per_angstrom": 0.096, "relaxation_settled": true, "thickest_mixed_layer_angstrom": 0.0, "contact_atoms": 69, "contact_atoms_over_3.6_angstrom_from_the_semiconductors": 51, "structure_from_the_learned_potential": {"lattice_angstrom": [[-7.861, 3.931, 0.0], [-3.93, -7.861, 0.0], [-0.177, 1.297, 43.087]], "species": ["Zn", "Zn", "La", "La", "Zn", "Zn", "Zn", "Zn", "Zn", "Zn", "Zn", "Zn", "Zn", "Zn", "Zn", "Zn", "Zn", "Zn", "La", "La", "La", "P", "P", "P", "P", "P", "Ga", "Ga", "Ga", "Ga", "Ga", "As", "As", "As", "As", "As", "Ga", "Ga", "Ga", "Ga", "Ga", "P", "P", "P", "P", "P", "Ga", "Ga", "Ga", "Ga", "Ga", "As", "As", "As", "As", "As", "Ga", "Ga", "Ga", "Ga", "Ga", "P", "P", "P", "P", "P", "Ga", "Ga", "Ga", "Ga", "Ga", "As", "As", "As", "As", "As", "Ga", "Ga", "Ga", "Ga", "Ga", "P", "P", "P", "P", "P", "Ga", "Ga", "Ga", "Ga", "Ga", "As", "As", "As", "As", "As", "Ga", "Ga", "Ga", "Ga", "Ga", "P", "P", "P", "P", "P", "Ga", "Ga", "Ga", "Ga", "Ga", "As", "As", "As", "As", "As", "La", "La", "La", "La", "Zn", "Zn", "Zn", "Zn", "Zn", "Zn", "Zn", "Zn", "Zn", "Zn", "Zn", "Zn", "La", "La", "Zn", "Zn", "Zn", "Zn", "Zn", "Zn", "Zn", "Zn", "La", "La", "Zn", "Zn", "Zn", "Zn", "Zn", "Zn", "Zn", "Zn", "Zn", "Zn", "La", "La", "Zn", "Zn", "Zn", "Zn", "Zn", "Zn", "Zn", "Zn"], "cartesian_positions_angstrom": [[-7.754, -4.245, -17.644], [-3.718, -6.205, -17.562], [-7.692, 0.53, -17.489], [-3.817, -1.324, -17.321], [-6.24, -6.42, -17.104], [-10.422, -4.499, -17.108], [-5.093, -4.183, -16.994], [-9.28, -2.169, -16.514], [-6.762, -2.209, -16.328], [-0.997, -0.662, -16.223], [-4.914, 1.519, -16.096], [-2.573, -3.869, -16.053], [-6.867, -4.745, -15.038], [-9.302, -4.172, -14.94], [-2.854, 0.545, -14.842], [-4.955, -2.979, -14.777], [-5.329, -0.483, -14.745], [-2.801, -1.95, -14.196], [-3.962, -5.939, -13.976], [-7.637, 1.92, -13.689], [-7.825, -1.935, -13.467], [-2.002, -3.859, -12.695], [-5.836, -4.032, -12.698], [-1.977, -0.059, -12.659], [-9.854, -3.889, -12.581], [-5.892, 0.037, -12.459], [-3.918, -3.865, -11.238], [-3.888, -0.027, -11.215], [-7.84, -4.088, -11.22], [-3.967, -7.799, -11.148], [-7.926, 0.024, -11.074], [-7.866, -2.039, -9.788], [-3.926, -1.959, -9.753], [-3.936, -5.832, -9.753], [-3.904, 1.903, -9.732], [-7.88, 2.008, -9.717], [-5.893, -1.966, -8.325], [-9.827, -1.986, -8.316], [-5.88, 1.965, -8.299], [-5.884, -5.882, -8.283], [-1.995, -1.97, -8.279], [-9.826, -3.935, -6.966], [-1.959, -3.948, -6.97], [-5.898, -3.919, -6.963], [-5.9, -0.006, -6.977], [-1.966, 0.003, -6.961], [-7.861, -3.931, -5.61], [-7.861, 0.0, -5.61], [-3.93, -3.931, -5.61], [-3.93, 0.0, -5.61], [0.0, 0.0, -5.61], [-7.861, -1.965, -4.171], [-7.861, 1.965, -4.171], [-3.93, -1.965, -4.171], [-3.93, 1.965, -4.171], [-3.93, -5.896, -4.171], [-9.826, -1.965, -2.731], [-1.965, -1.965, -2.731], [-5.896, -1.965, -2.731], [-5.896, 1.965, -2.731], [-5.896, -5.896, -2.731], [-9.826, -3.931, -1.39], [-1.965, -3.931, -1.39], [-5.896, -3.931, -1.39], [-5.896, 0.0, -1.39], [-1.965, 0.0, -1.39], [-7.861, -3.931, -0.048], [-7.861, 0.0, -0.048], [-3.93, -3.931, -0.048], [-3.93, 0.0, -0.048], [0.0, 0.0, -0.048], [-7.861, -1.965, 1.39], [-7.861, 1.965, 1.39], [-3.93, -1.965, 1.39], [-3.93, 1.965, 1.39], [-3.93, -5.896, 1.39], [-9.826, -1.965, 2.83], [-1.965, -1.965, 2.83], [-5.896, -1.965, 2.83], [-5.896, 1.965, 2.83], [-5.896, -5.896, 2.83], [-9.826, -3.931, 4.172], [-1.965, -3.931, 4.172], [-5.896, -3.931, 4.172], [-5.896, 0.0, 4.172], [-1.965, 0.0, 4.172], [-7.861, -3.931, 5.513], [-7.861, 0.0, 5.513], [-3.93, -3.931, 5.513], [-3.93, 0.0, 5.513], [0.0, 0.0, 5.513], [-7.881, -1.96, 6.968], [-7.861, 1.965, 6.974], [-3.92, -1.97, 6.954], [-3.942, 1.969, 6.954], [-3.912, -5.902, 6.968], [-5.896, -1.948, 8.346], [-5.896, -5.913, 8.346], [-5.893, 1.997, 8.399], [-1.968, -1.997, 8.398], [-9.827, -1.965, 8.436], [-5.895, -3.931, 9.661], [-2.002, -0.013, 9.71], [-5.861, 0.011, 9.711], [-2.002, -3.941, 9.81], [-9.792, -3.922, 9.81], [-7.798, 0.004, 11.026], [-0.065, -0.002, 11.027], [-7.728, -3.948, 11.095], [-4.061, -3.91, 11.097], [-3.93, 0.001, 11.102], [-7.86, 1.966, 12.569], [-4.079, -5.889, 12.596], [-7.698, -1.969, 12.598], [-7.816, -5.911, 12.64], [-3.969, -1.949, 12.643], [-9.879, -3.87, 13.567], [-9.764, -0.059, 13.57], [-5.873, 0.184, 14.105], [-1.981, -0.175, 14.106], [-6.847, -5.099, 14.821], [-4.952, -2.752, 14.817], [-4.298, -5.188, 15.072], [-7.509, -2.668, 15.079], [-3.028, -3.194, 16.381], [-8.767, -4.672, 16.391], [-8.472, 0.921, 16.485], [-7.256, 3.01, 16.475], [-6.99, -1.025, 16.692], [-4.79, -6.826, 16.702], [-4.423, -1.113, 16.804], [-3.432, 1.11, 16.793], [-5.892, -3.929, 17.551], [-9.822, -1.966, 17.584], [-1.936, -1.008, 17.58], [-5.913, 1.02, 17.579], [-6.868, -0.979, 19.095], [-2.957, -2.949, 18.899], [-8.81, -4.908, 18.913], [-4.902, -6.881, 19.112], [-5.264, -2.681, 20.369], [-9.201, -0.706, 20.385], [-3.923, 0.007, 19.997], [-7.848, 1.972, 19.93], [-7.871, -2.969, 20.329], [-3.908, -4.882, 20.334], [-6.512, -5.174, 20.38], [-10.437, -3.209, 20.406], [-8.839, -4.937, 21.622], [-4.906, -6.865, 21.682], [-6.858, -0.977, 21.643], [-2.927, -2.889, 21.582], [-3.321, 1.212, 22.864], [-7.232, 3.194, 22.811], [-5.877, -3.935, 23.134], [-9.829, -1.92, 23.177], [-5.886, 0.988, 22.959], [-1.963, -0.992, 22.983], [-4.52, -1.226, 22.851], [-8.471, 0.757, 22.77], [-6.832, -1.002, 24.246], [-2.935, -2.906, 24.358], [-8.871, -4.972, 24.366], [-4.919, -6.936, 24.327]]}, "structure_relaxed_in_r2scan": {"lattice_angstrom": [[-7.861, 3.931, 0.0], [-3.93, -7.861, 0.0], [-0.209, 1.256, 43.219]], "species": ["Zn", "Zn", "La", "La", "Zn", "Zn", "Zn", "Zn", "Zn", "Zn", "Zn", "Zn", "Zn", "Zn", "Zn", "Zn", "Zn", "Zn", "La", "La", "La", "P", "P", "P", "P", "P", "Ga", "Ga", "Ga", "Ga", "Ga", "As", "As", "As", "As", "As", "Ga", "Ga", "Ga", "Ga", "Ga", "P", "P", "P", "P", "P", "Ga", "Ga", "Ga", "Ga", "Ga", "As", "As", "As", "As", "As", "Ga", "Ga", "Ga", "Ga", "Ga", "P", "P", "P", "P", "P", "Ga", "Ga", "Ga", "Ga", "Ga", "As", "As", "As", "As", "As", "Ga", "Ga", "Ga", "Ga", "Ga", "P", "P", "P", "P", "P", "Ga", "Ga", "Ga", "Ga", "Ga", "As", "As", "As", "As", "As", "Ga", "Ga", "Ga", "Ga", "Ga", "P", "P", "P", "P", "P", "Ga", "Ga", "Ga", "Ga", "Ga", "As", "As", "As", "As", "As", "La", "La", "La", "La", "Zn", "Zn", "Zn", "Zn", "Zn", "Zn", "Zn", "Zn", "Zn", "Zn", "Zn", "Zn", "La", "La", "Zn", "Zn", "Zn", "Zn", "Zn", "Zn", "Zn", "Zn", "La", "La", "Zn", "Zn", "Zn", "Zn", "Zn", "Zn", "Zn", "Zn", "Zn", "Zn", "La", "La", "Zn", "Zn", "Zn", "Zn", "Zn", "Zn", "Zn", "Zn"], "cartesian_positions_angstrom": [[-7.746, -4.163, -17.64], [-3.696, -6.15, -17.603], [-7.688, 0.55, -17.534], [-3.8, -1.291, -17.409], [-6.242, -6.393, -17.089], [-10.423, -4.463, -17.095], [-5.106, -4.155, -17.002], [-9.27, -2.144, -16.474], [-6.724, -2.146, -16.329], [-0.997, -0.609, -16.239], [-4.914, 1.507, -16.104], [-2.635, -3.915, -16.083], [-6.83, -4.759, -15.048], [-9.261, -4.185, -14.934], [-2.879, 0.546, -14.809], [-4.966, -3.006, -14.733], [-5.35, -0.491, -14.749], [-2.77, -2.014, -14.254], [-3.954, -5.979, -13.942], [-7.604, 1.872, -13.786], [-7.832, -1.942, -13.458], [-1.985, -3.871, -12.62], [-5.838, -4.042, -12.673], [-1.973, -0.112, -12.658], [-9.884, -3.916, -12.549], [-5.914, 0.022, -12.438], [-3.925, -3.836, -11.224], [-3.893, -0.04, -11.244], [-7.854, -4.116, -11.223], [-3.989, -7.809, -11.135], [-7.934, 0.026, -11.036], [-7.871, -2.055, -9.767], [-3.928, -1.944, -9.724], [-3.941, -5.826, -9.745], [-3.906, 1.884, -9.724], [-7.878, 2.014, -9.682], [-5.905, -1.968, -8.316], [-9.829, -1.987, -8.313], [-5.878, 1.964, -8.29], [-5.882, -5.881, -8.283], [-1.99, -1.966, -8.264], [-9.825, -3.935, -6.948], [-1.962, -3.948, -6.953], [-5.898, -3.919, -6.945], [-5.901, -0.007, -6.955], [-1.965, 0.01, -6.941], [-7.861, -3.931, -5.61], [-7.861, 0.0, -5.61], [-3.93, -3.931, -5.61], [-3.93, 0.0, -5.61], [0.0, 0.0, -5.61], [-7.861, -1.965, -4.171], [-7.861, 1.965, -4.171], [-3.93, -1.965, -4.171], [-3.93, 1.965, -4.171], [-3.93, -5.896, -4.171], [-9.826, -1.965, -2.731], [-1.965, -1.965, -2.731], [-5.896, -1.965, -2.731], [-5.896, 1.965, -2.731], [-5.896, -5.896, -2.731], [-9.826, -3.931, -1.39], [-1.965, -3.931, -1.39], [-5.896, -3.931, -1.39], [-5.896, 0.0, -1.39], [-1.965, 0.0, -1.39], [-7.861, -3.931, -0.048], [-7.861, 0.0, -0.048], [-3.93, -3.931, -0.048], [-3.93, 0.0, -0.048], [0.0, 0.0, -0.048], [-7.861, -1.965, 1.39], [-7.861, 1.965, 1.39], [-3.93, -1.965, 1.39], [-3.93, 1.965, 1.39], [-3.93, -5.896, 1.39], [-9.826, -1.965, 2.83], [-1.965, -1.965, 2.83], [-5.896, -1.965, 2.83], [-5.896, 1.965, 2.83], [-5.896, -5.896, 2.83], [-9.826, -3.931, 4.172], [-1.965, -3.931, 4.172], [-5.896, -3.931, 4.172], [-5.896, 0.0, 4.172], [-1.965, 0.0, 4.172], [-7.861, -3.931, 5.513], [-7.861, 0.0, 5.513], [-3.93, -3.931, 5.513], [-3.93, 0.0, 5.513], [0.0, 0.0, 5.513], [-7.877, -1.958, 6.947], [-7.861, 1.966, 6.957], [-3.924, -1.966, 6.936], [-3.937, 1.967, 6.936], [-3.916, -5.903, 6.946], [-5.895, -1.949, 8.347], [-5.897, -5.91, 8.348], [-5.888, 1.995, 8.389], [-1.974, -1.993, 8.39], [-9.827, -1.964, 8.413], [-5.896, -3.929, 9.649], [-1.993, -0.005, 9.692], [-5.87, 0.008, 9.691], [-2.019, -3.936, 9.76], [-9.774, -3.922, 9.758], [-7.837, -0.014, 10.981], [-0.024, 0.016, 10.98], [-7.737, -3.94, 11.092], [-4.057, -3.916, 11.093], [-3.932, 0.002, 11.082], [-7.859, 1.967, 12.476], [-4.099, -5.891, 12.569], [-7.687, -1.967, 12.568], [-7.826, -5.892, 12.61], [-3.966, -1.962, 12.614], [-9.95, -3.852, 13.643], [-9.7, -0.073, 13.642], [-5.858, 0.232, 14.086], [-1.995, -0.226, 14.088], [-6.801, -5.055, 14.764], [-4.988, -2.803, 14.769], [-4.199, -5.2, 15.081], [-7.593, -2.659, 15.08], [-3.023, -3.193, 16.371], [-8.763, -4.669, 16.375], [-8.459, 0.923, 16.511], [-7.26, 3.009, 16.517], [-6.963, -1.029, 16.688], [-4.827, -6.829, 16.697], [-4.406, -1.12, 16.723], [-3.455, 1.116, 16.71], [-5.892, -3.936, 17.604], [-9.823, -1.969, 17.584], [-1.918, -1.02, 17.581], [-5.933, 1.025, 17.579], [-6.866, -1.009, 19.104], [-3.006, -2.937, 18.875], [-8.766, -4.927, 18.885], [-4.897, -6.847, 19.121], [-5.282, -2.698, 20.443], [-9.201, -0.731, 20.443], [-3.919, 0.01, 19.951], [-7.851, 1.968, 19.92], [-7.874, -2.987, 20.346], [-3.903, -4.87, 20.371], [-6.495, -5.155, 20.459], [-10.437, -3.194, 20.459], [-8.848, -4.948, 21.652], [-4.915, -6.885, 21.719], [-6.856, -0.97, 21.693], [-2.927, -2.883, 21.611], [-3.333, 1.197, 22.887], [-7.246, 3.183, 22.858], [-5.883, -3.93, 23.264], [-9.834, -1.912, 23.299], [-5.887, 1.004, 23.106], [-1.975, -1.006, 23.079], [-4.515, -1.199, 22.858], [-8.469, 0.77, 22.805], [-6.782, -0.997, 24.368], [-2.992, -2.888, 24.446], [-8.868, -4.978, 24.516], [-4.934, -6.94, 24.422]]}}], "notes_on_the_results": {"notes": ["in cells 1, 2, 3 and 4 the two interfaces together are rich in the semiconductor's anions, as the search could choose among a face's endings and add atoms; a real contact with fewer to draw on could have another barrier", "in 2 of its 4 cells the two crystals have mixed, so the interface isn't abrupt: the barrier there is that of the mixed layer found, and not of the contact's own crystal and face, and the interface energy includes the heat of that reaction, as far as this thin cell and short search let it go", "the search could add or remove atoms at the chemical potentials given, as if from a reservoir, and the interface energy includes what that gained; had the two crystals been their only source, with pure elements left over or the alloy's proportions shifted, the same cells would give 0.89 J/m², or less if those elements reacted in turn", "along (001) this ordered alloy is a stack of pure planes, and the search tried only three of each face's four endings, so which parent compound's layer meets the contact, and a surplus of up to a plane, may come from that limit or from only a slight preference"]}, "run_times": ["structure search with the learned potential PET-MAD, 4 runs (154 to 194 atoms): 526 to 708 s each on 16 vCPUs (AMD EPYC, Intel Xeon).", "r²SCAN relaxation in our DFT code, 2 runs (192 to 194 atoms): 422 to 437 s each on 60 vCPUs (AMD EPYC).", "r²SCAN single point in our DFT code (192 atoms): 612 s on 60 vCPUs (AMD EPYC).", "r²SCAN relaxation in our DFT code, 2 runs (154 to 164 atoms): 196 to 747 s each on 16 vCPUs (AMD EPYC).", "r²SCAN single point in our DFT code, 3 runs (154 to 194 atoms): 189 to 348 s each on 60 vCPUs (AMD EPYC)."]}